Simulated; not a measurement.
{"formula": "Nb3Ir", "space_group": "Pm-3n", "property": "relaxed structure and ground state", "method": {"name": "B3LYP", "program": "dft", "in_general": "The crystal is relaxed with density functional theory in a plane-wave PAW code, using B3LYP, a hybrid functional that was fitted to molecules, with a fifth of exact exchange, with spin. DFT starts from a learned potential's guess (PET-MAD or PET-OMat) where that lies near the starting structure, and from the starting structure too where the guess goes far. A few collinear magnetic orders are tried wherever a moment survives, and the relaxation keeps the starting symmetry unless such an order lowers it. All this is at 0 K, for perfectly ordered crystals, without zero-point energy, spin–orbit coupling, a Hubbard U or long-range dispersion forces. Here r²SCAN relaxes each crystal first and searches its magnetic orders. B3LYP then relaxes it again on a coarser k-mesh, and its energy is corrected to the usual mesh by the change that r²SCAN shows between the two. In HSE06, where we tested it, that leaves an error of about 2 meV per atom in an insulator, and up to 20 in a metal. Where both functionals give a crystal no moments and a gap of over 0.15 eV, and r²SCAN shows that the coarser mesh displaces its structure, that is corrected in the same way."}, "notes": ["B3LYP began from r²SCAN's result, and ran on a coarser k-mesh. Its energy is corrected to the usual mesh by the change that r²SCAN shows between the two, which in a metal leaves it uncertain by 5 to 20 meV per atom."], "structure": {"cell": {"a": 5.19}, "sites": [["Nb", "6c", 0.25, 0, 0.5], ["Ir", "2a", 0, 0, 0]], "relaxed_in": "B3LYP", "starting_structure": "a measured one from the Crystallography Open Database", "before_relaxation": {"space_group": "Pm-3n", "cell": {"a": 5.131}, "sites": [["Nb", "6c", 0.25, 0, 0.5], ["Ir", "2a", 0, 0, 0]]}}, "values": {"volume_Å3_per_atom": 17.47, "density_g_per_cm3": 11.19, "formation_energy_eV_per_atom": -0.574, "band_gap_eV": 0.0, "magnetic_order": "none"}, "measured": ["Measured at an unlisted temperature: a = 5.131 Å (Geller et al., Journal of the American Chemical Society 77, 1502, 1955; COD 4124664). The relaxed volume is 3.5% larger."], "notes_on_the_results": {"notes": ["Relaxed Nb₃Ir: space group Pm-3n, 8 atoms in the primitive cell, 17.47 Å³ per atom, 11.19 g/cm³", "Neighbours: Nb has 10 Nb (2 at 2.59 and 8 at 3.18 Å) and 4 Ir at 2.90 Å. Ir has 12 Nb at 2.90 Å [icosahedron].", "Formation energy: −0.574 eV per atom, from bcc Nb (space group Im-3m) and fcc Ir (space group Fm-3m).", "Magnetism: no moments. No lower state with moments came from a search in r²SCAN, or from a start with high spins in B3LYP.", "r²SCAN had relaxed the crystal to 17.06 Å³ per atom.", "Band gap (B3LYP): none, so it is a metal."]}, "run_times": {"this_calculation": ["r²SCAN single point, 7 runs (8 atoms): from 5 s (5×5×5 k-mesh) to 13 s (686 k-points) on 4 vCPUs, summing to 57 s.", "r²SCAN relaxation (8 atoms, 7×7×7 k-mesh, 4 steps): 12 s on 4 vCPUs (AMD EPYC).", "B3LYP single point, 3 runs (8 atoms, 5×5×5 k-mesh): from 25 s to 76 s (spin-polarised) on 16 vCPUs, summing to 2.2 min.", "B3LYP relaxation (8 atoms, 5×5×5 k-mesh, 5 steps): 2.6 min on 16 vCPUs (AMD EPYC).", "Together these used 82 vCPU-minutes."]}}